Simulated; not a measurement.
{"formula": "Mg2Au3Zn5", "space_group": "Cmc2_1", "property": "Bader charges", "method": {"name": "r²SCAN, with Bader's analysis of the density", "program": "our DFT code", "known_error": "In our tests on over 100 crystals, our DFT code's and VASP's mean charges of an element differed by 0.01 e in the median, and by about 0.3 e at most, in perchlorates, where our DFT code's match a calculation with all the electrons."}, "notes": ["Sites are numbered by element in the order of the structure's list, and are given only where an element's atoms differ by 0.05 e or more.", "A Bader charge is not an oxidation state: in a salt it's usually smaller, and in an alloy it also counts how the atoms share the space.", "Our own script averages the atoms' charges, and gives any maximum of the density on a bond between two like atoms of a non-metal or metalloid to those atoms.", "Electrons between the atoms, as in an electride, count as an atom's unless the density has a maximum there.", "The values leave out spin–orbit coupling."], "structure": {"cell": {"a": 4.32, "b": 25.109, "c": 6.205}, "sites": [["Mg", "4a", 0, 0.0248, 0], ["Mg", "4a", 0, 0.3015, 0.2694], ["Au", "4a", 0, 0.1232, 0.7908], ["Au", "4a", 0, 0.2732, 0.7877], ["Au", "4a", 0, 0.4692, 0.7974], ["Zn", "4a", 0, 0.0915, 0.3819], ["Zn", "4a", 0, 0.1936, 0.0842], ["Zn", "4a", 0, 0.1948, 0.4887], ["Zn", "4a", 0, 0.3777, 0.6], ["Zn", "4a", 0, 0.4304, 0.189]], "relaxed_in": "r²SCAN", "starting_structure": "a calculated one from the Alexandria database"}, "values": {"mean_charges_e": {"Mg": 1.61, "Au": -1.43, "Zn": 0.22}, "charges_of_unlike_sites_e": {"Au1": -1.44, "Au2": -1.29, "Au3": -1.58, "Zn1": 0.21, "Zn2": 0.18, "Zn3": 0.12, "Zn4": 0.23, "Zn5": 0.35}, "mean_basin_volumes_Å3": {"Mg": 6.1, "Au": 27.0, "Zn": 15.0}}, "ground_state": {"method": "r²SCAN", "program": "our DFT code", "energy_above_hull_meV_per_atom": 28, "magnetic_order": "none"}, "run_times": {"this_property": ["Our DFT code, r²SCAN single point with Bader charges (20 atoms, 336 k-points): 77 s on 16 vCPUs (Intel Xeon)."]}}